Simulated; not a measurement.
{"formula": "Al4SbAs3", "space_group": "P-43m", "property": "self-trapping of a carrier as a small polaron", "of": {"carrier": "hole"}, "method": {"name": "r²SCAN+rVV10 supercell at one k-point, searched from several distortions in PBEsol, with the carrier's self-interaction avoided by taking its energy from an orbital of the distorted, neutral cell and its forces from a run with a twentieth of it", "program": "VASP 6.6.1, with our DFT code for the permittivities", "known_error": "In 34 cases in oxides and halides, of which only three were free holes, it agreed with measurement on whether a carrier traps itself."}, "notes": ["A starting distortion around a single atom was calculated for As and Sb, and for no other element.", "The values leave out spin–orbit coupling.", "The remaining notes are on the crystal's structure and ground state.", "Without spin–orbit coupling, a narrow gap in r²SCAN+rVV10 of a compound of Sb, Te, Hg or Tl can be too wide as well as too narrow.", "With spin–orbit coupling a gap in r²SCAN+rVV10 is usually too narrow, so it needn't be nearer the real one than the gap without."], "values": {"trapping_energy_eV": 0.0}, "structure": {"cell": {"a": 5.79}, "sites": [["Al", "4e", 0.2591, 0.2591, 0.2591], ["Sb", "1a", 0, 0, 0], ["As", "3c", 0, 0.5, 0.5]], "relaxed_in": "r²SCAN+rVV10", "starting_structure": "an ordered model of a disordered alloy, made by putting other elements into a structure from the Materials Project or the Crystallography Open Database and relaxing it with the learned potential PET-OMat"}, "ground_state": {"method": "r²SCAN+rVV10", "program": "our DFT code", "energy_above_hull_meV_per_atom": 30, "magnetic_order": "none"}, "repeats": [{"of": "the study of self-trapping", "report": ["Self-trapping wasn't repeated, since no localised state was found."]}], "notes_on_the_results": {"notes": ["The supercell has 48 atoms, and its images lie 10.0 Å apart. In that cell, at one mean-value k-point, away from Γ, VASP relaxed two starting distortions with PBEsol, in which none bound the hole, and then the likeliest of them with r²SCAN+rVV10. In r²SCAN+rVV10, at that k-point, the undistorted cell's highest filled orbital is 53% on As, 31% on Sb and 16% on Al, counting only what lies within spheres about the atoms.", "No self-trapped hole was found. From the likeliest starting structure it spread too far to count as localised in both functionals, even when the forces that it exerts on the atoms were artificially increased. So the trapping energy is given as 0. A large polaron, wider than the cell, isn't ruled out."]}, "run_times": {"this_property": ["Our DFT code, r²SCAN single point, 2 runs (8 atoms): 7 s (54 k-points) and 8 s (256 k-points) on 4 vCPUs (AMD EPYC).", "Our DFT code, r²SCAN single point with band energies, 2 runs (8 atoms, 54 k-points): 5 s (bands at 2 k-points) and 8 s (bands at 19 k-points) on 4 vCPUs (AMD EPYC).", "Our DFT code, r²SCAN DFPT Γ-point phonons, permittivity and Born charges with their ground state (8 atoms, 108 k-points, 500-point k-mesh for the density and further k-points of its own for the field's response): 20 s on 16 vCPUs (AMD EPYC).", "pydefect, finite-size charge corrections: 2 s on 4 vCPUs (Intel Xeon)."]}}